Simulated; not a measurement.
{"formula": "Ba2Pd4Sn3", "space_group": "Cmce", "property": "Mössbauer parameters", "of": {"nucleus": "119Sn"}, "method": {"name": "r²SCAN", "program": "dft", "known_error": "In our tests its isomer shifts missed 27 measured ones by 0.12 mm/s on average, and its splittings were typically a quarter off, and too large for tin(II)."}, "notes": ["The parameters are for atoms at rest. Velocities are for the γ ray of 23.87 keV. The splitting has the sign of eQVzz, for the excited level's tabulated quadrupole moment Q of −132 mb (Stone, IAEA, INDC(NDS)-0833, 2021). A site's number counts its element's sites in the structure's order.", "The isomer shift is against CaSnO₃ or SnO₂, from the density at the nucleus by a straight line that is fitted to the measured shifts of 27 sites. How well it ranks similar crystals hasn't been tested.", "Spin–orbit coupling is left out, which can move the gradients at and beside Sn. In our tests it moved some heavy elements' by next to nothing, and Bi's in Bi₂Se₃ by over half."], "values": {"sites": {"Sn1": {"isomer_shift_mm_per_s": 1.74, "quadrupole_splitting_mm_per_s": -0.62, "Vzz_1e21_V_per_m2": 7.13, "asymmetry": 0.51, "Vzz_axis": "at 77° to its shortest bond (to Pd)"}, "Sn2": {"isomer_shift_mm_per_s": 2.09, "quadrupole_splitting_mm_per_s": 1.2, "Vzz_1e21_V_per_m2": -13.4, "asymmetry": 0.72, "Vzz_axis": "along b (towards a neighbouring Pd)"}}, "mean_isomer_shift_mm_per_s": 1.97}, "structure": {"cell": {"a": 6.581, "b": 16.892, "c": 7.559}, "sites": [["Ba", "8f", 0, 0.1012, 0.42], ["Pd", "8e", 0.25, 0.4268, 0.25], ["Pd", "8f", 0, 0.1729, 0.0067], ["Sn", "4a", 0, 0, 0], ["Sn", "8e", 0.25, 0.264, 0.25]], "relaxed_in": "r²SCAN", "starting_structure": "a calculated one from the Alexandria database"}, "ground_state": {"method": "r²SCAN", "program": "dft", "energy_above_hull_meV_per_atom": 87, "magnetic_order": "none"}, "notes_on_the_results": {"notes": ["By Löwdin's projections, Sn1's valence shell holds 1.35 s and 2.86 p electrons, of which the p orbital along the axis of Vzz holds 0.91 electrons, and the two across it 0.98 each on average; Sn2's valence shell holds 1.42 s and 2.61 p electrons, of which the p orbital along the axis of Vzz holds 0.97 electrons, and the two across it 0.82 each on average. These counts move charge from anions to cations, so they compare only between sites with like neighbours, and to about 0.03 electron. In our tests an imbalance of under 0.2 electron followed the gradient poorly. In a few test crystals an s electron was worth about +3.6 mm/s of shift, and a p electron −0.4."]}, "run_times": {"this_property": ["r²SCAN single point with electric field gradients, 2 runs (18 atoms): 10 s (216 k-points) and 67 s (480 k-points) on 16 vCPUs.", "r²SCAN single point (18 atoms, 216 k-points): 50 s on 16 vCPUs (Intel Xeon).", "Together these used 34 vCPU-minutes."]}}